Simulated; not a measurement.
{"formula": "Cs3Ce3MnS8", "space_group": "R-3m", "property": "band gap", "method": {"name": "HSE06, without phonons or spin–orbit coupling", "program": "The DFT code, with its own PAW data", "known_error": "In our tests on 44 magnetic insulators of 3d metals, HSE06 missed the measured gap, mostly an edge of absorption, by 0.7 eV on average, and was usually too wide."}, "notes": ["HSE06 can hold up moments and open a false gap in a compound that is really a metal, as many with one d electron or a mixed valence are.", "The remaining notes are on the crystal's structure and ground state.", "r²SCAN leaves the 4f electron of trivalent Ce at the Fermi level, which can make an insulator a metal. A partly filled 4f shell has several states in r²SCAN, and a calculation can end in one that is up to 0.1 eV per atom above the lowest.", "Without a U, r²SCAN+rVV10 can turn an insulating sulfide or selenide with moments into a metal, as r²SCAN did GaV₄S₈ in our tests, though most such metals had no gap in HSE06 either.", "r²SCAN+rVV10 can give a metal moments that are too large, or that the real one lacks, and can choose the wrong order."], "structure": {"cell": {"a": 8.105, "c": 24.298}, "sites": [["Cs", "9d", 0.5, 0, 0.5], ["Ce", "9e", 0.5, 0, 0], ["Mn", "3a", 0, 0, 0], ["S", "6c", 0, 0, 0.2712], ["S", "18h", 0.1627, 0.8373, 0.0582]], "relaxed_in": "r²SCAN+rVV10", "starting_structure": "a calculated one from the Alexandria database"}, "values": {"band_gap_eV": 1.14, "gap_type": null, "least_direct_gap_eV": null}, "ground_state": {"method": "r²SCAN+rVV10", "program": "dft", "energy_above_hull_meV_per_atom": 72, "band_gap_eV": 0.0, "magnetic_order": "ferromagnetic"}, "notes_on_the_results": {"notes": ["By itself the majority spin has a gap of 1.14 eV, and the minority spin one of 2.08.", "The band edges were sought over the whole zone, but the least direct gap wasn't.", "HSE06's state is the lowest that the DFT code found in a search among other orbitals, spin states and valences, in the ground state's cell and magnetic order.", "It lies 18 meV per atom below the state that HSE06 reaches without a search, which over the whole zone has no gap, or one under 0.05 eV.", "Atoms of Ce whose moments are alike in size in r²SCAN+rVV10, at about 0.44 μB, have from 0.06 to 0.99 μB in it.", "Its electrons have less symmetry than the structure, which wasn't relaxed in that state.", "A distortion would probably widen the gap.", "The search can miss a lower state, and doesn't try orders of the charges or orbitals that need a larger cell.", "The gap is from a k-mesh of 50 points, and changes by under 1% on one of 147.", "The structure was relaxed as a metal's, since r²SCAN+rVV10 leaves it no gap.", "The remaining notes are on the crystal's structure and ground state.", "The ground state's Fermi level lies less than 0.1 eV below a gap of about 0.4 eV, with 2 holes between them for every 15 atoms."]}, "run_times": {"this_property": ["HSE06 single point (15 atoms, 50 k-points, spin-polarised): 2.6 min on 16 vCPUs (Intel Xeon).", "HSE06 search for a lower state of the electrons (15 atoms, 50 k-points, spin-polarised): 82 min on 16 vCPUs (Intel Xeon).", "HSE06 single point with a search for the band edges (15 atoms, 50 k-points, spin-polarised): 1.8 min on 16 vCPUs (Intel Xeon).", "HSE06 single point with a search for the band edges, on a denser k-mesh (15 atoms, 147 k-points, spin-polarised): 4.1 min on 16 vCPUs (Intel Xeon).", "HSE06 single point, repeated for the band edges of the state without a search (15 atoms, 50 k-points, spin-polarised): 62 s on 16 vCPUs (Intel Xeon).", "HSE06 single point for the band edges of the state without a search (15 atoms, 50 k-points, spin-polarised): 64 s on 16 vCPUs (Intel Xeon).", "Together these used 25 vCPU-hours."]}}